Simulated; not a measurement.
{"formula": "Ni14SnSb", "space_group": "P4/mmm", "property": "Bader charges", "method": {"name": "r²SCAN, with Bader's analysis of the density", "program": "our DFT code", "known_error": "In our tests on over 100 crystals, our DFT code's and VASP's mean charges of an element differed by 0.01 e in the median, and by about 0.3 e at most, in perchlorates, where our DFT code's match a calculation with all the electrons."}, "notes": ["Sites are numbered by element in the order of the structure's list, and are given only where an element's atoms differ by 0.05 e or more.", "A Bader charge is not an oxidation state: in a salt it's usually smaller, and in an alloy it also counts how the atoms share the space.", "Our own script averages the atoms' charges, and gives any maximum of the density on a bond between two like atoms of a non-metal or metalloid to those atoms.", "Electrons between the atoms, as in an electride, count as an atom's unless the density has a maximum there.", "The values leave out spin–orbit coupling.", "The remaining notes are on the crystal's structure and ground state.", "r²SCAN can give a metal moments that are too large, or that the real one lacks, and can choose the wrong order."], "caution": "The crystal's structure or ground state is in some doubt; see the notes after the results.", "values": {"mean_charges_e": {"Ni": -0.06, "Sn": 0.54, "Sb": 0.31}, "charges_of_unlike_sites_e": {"Ni1": 0.04, "Ni2": 0.04, "Ni3": -0.19, "Ni4": 0.02, "Ni5": -0.07}, "mean_basin_volumes_Å3": {"Ni": 11.1, "Sn": 14.7, "Sb": 16.0}}, "structure": {"cell": {"a": 5.104, "c": 7.118}, "sites": [["Ni", "1a", 0, 0, 0], ["Ni", "1c", 0.5, 0.5, 0], ["Ni", "2e", 0, 0.5, 0.5], ["Ni", "2f", 0, 0.5, 0], ["Ni", "8r", 0.2504, 0.2504, 0.2324], ["Sn", "1b", 0, 0, 0.5], ["Sb", "1d", 0.5, 0.5, 0.5]], "relaxed_in": "r²SCAN", "starting_structure": "a calculated one from the Alexandria database"}, "ground_state": {"method": "r²SCAN", "program": "our DFT code", "energy_above_hull_meV_per_atom": 50, "magnetic_order": "antiferromagnetic", "kind_of_order_is_decided_in_this_method": false}, "notes_on_the_results": {"notes": ["The remaining notes are on the crystal's structure and ground state.", "The magnetic order is undecided, since the lowest states are too close to rank with confidence."]}, "run_times": {"this_property": ["Our DFT code, r²SCAN single point with Bader charges (32 atoms, 588 k-points, spin-polarised): 3.5 min on 16 vCPUs (Intel Xeon)."]}}